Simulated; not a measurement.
{"formula": "MnPO4", "space_group": "Pnma", "property": "core-level binding energy in X-ray photoemission", "of": {"line": "P 2p3/2"}, "method": {"name": "HSE06 without the valence electrons' spin–orbit coupling, with a core electron taken out of one atom in a supercell of 96 atoms, and the valence electrons relaxed (ΔSCF)", "program": "dft", "known_error": "In our tests without moments, this calculation in HSE06 missed 25 measured lines of B to Ti by 0.45 eV on average, mostly on the low side."}, "notes": ["The spins were started in the crystal's antiferromagnetic order, but without its U.", "Counted from the valence band's top, an energy tells as much of that top as of the atom's charge, and a spectrum that is counted from the Fermi level would lie higher.", "The energies are the calculation's own, with no measured line to set their scale. In the supercell, the DFT code's search for a lower state of the electrons was off. Satellites, vibrations and surfaces are left out.", "The remaining notes are on the crystal's structure and ground state.", "In our tests on oxides, the gap in r²SCAN with a U missed measured ones by 0.5 eV on average, and was about as often too wide as too narrow.", "r²SCAN+U can choose the wrong magnetic order, or give one to a crystal that really has none."], "structure": {"cell": {"a": 9.681, "b": 5.941, "c": 4.812}, "sites": [["Mn", "4c", 0.2133, 0.25, 0.0839], ["P", "4c", 0.4023, 0.25, 0.6013], ["O", "4c", 0.0583, 0.25, 0.8505], ["O", "4c", 0.3773, 0.25, 0.2874], ["O", "8d", 0.1673, 0.5476, 0.2478]], "relaxed_in": "r²SCAN+U (U = 1.7 eV on Mn)", "starting_structure": "a calculated one from the Open Quantum Materials Database"}, "values": {"binding_energy_from_the_valence_band_top_eV": 130.28, "counted_from": "the valence band's top"}, "ground_state": {"method": "r²SCAN+U", "program": "dft", "energy_above_hull_meV_per_atom": 16, "magnetic_order": "antiferromagnetic"}, "notes_on_the_results": {"notes": ["The same calculation in plain r²SCAN gives 133.36 eV. Part of that difference is the core's own, and alike in all of the element's crystals.", "The hole leaves the supercell charged. The DFT code adds 0.45 eV for its periodic images, with the electrons' permittivity of 3.7 to 5.0 that it gives in PBEsol+U.", "The remaining notes are on the crystal's structure and ground state.", "The crystal lies 16 meV per atom above another structure of this formula, one built by analogy with a form of MnAsO₄, in space group P2_1/c."]}, "run_times": {"this_property": ["HSE06 single point (24 atoms, 32 k-points, spin-polarised): 3.8 min on 16 vCPUs (AMD EPYC).", "PBEsol+U DFPT permittivity and Born charges with their ground state (24 atoms, 90 k-points, 192-point k-mesh for the field's response in a reduced basis, spin-polarised): 4.1 min on 16 vCPUs (AMD EPYC).", "pydefect, image-charge correction: 2 s on 4 vCPUs (AMD EPYC).", "HSE06 ΔSCF core-level binding energy from a ground state and a core-hole run (96 atoms, 2×2×2 k-mesh, spin-polarised): 49 min on 32 vCPUs (Intel Xeon).", "r²SCAN+U single point (24 atoms, 32 k-points, spin-polarised): 24 s on 4 vCPUs (Intel Xeon).", "r²SCAN single point (24 atoms, 32 k-points, spin-polarised): 41 s on 4 vCPUs (Intel Xeon).", "r²SCAN ΔSCF core-level binding energy from a ground state and a core-hole run (96 atoms, 2×2×2 k-mesh, spin-polarised): 5.5 min on 16 vCPUs (Intel Xeon).", "Together these used 30 vCPU-hours."]}}